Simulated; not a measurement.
{"formula": "Rb2PdBr3Cl", "space_group": "Amm2", "property": "spin–orbit splittings at the band edges", "method": {"name": "r²SCAN with spin–orbit coupling", "program": "dft", "known_error": "In our tests on 11 semiconductors with no atom heavier than tellurium, r²SCAN's split-off energies were typically 5% under the measured ones (in Carrier and Wei, arXiv:cond-mat/0403409), while its gaps are usually too narrow, and its spin splittings have had only one test against measurement (Sakano et al., arXiv:1205.3005)."}, "notes": ["The bands, and so the gap, were made self-consistent with spin–orbit coupling, with no atom moved.", "Coordinates of k are in the reciprocal axes of the conventional cell.", "The remaining notes are on the crystal's structure and ground state.", "In our tests on compounds of Rh, Ir, Pd, Pt or Au with oxygen or a halogen, the gap in r²SCAN+rVV10 was typically 30 to 50% narrower than HSE06's, which may itself be too wide."], "caution": "Some of these results are doubtful; see the notes after them.", "structure": {"cell": {"a": 4.406, "b": 10.229, "c": 10.753}, "sites": [["Rb", "4d", 0, 0.2395, 0], ["Pd", "2b", 0.5, 0, 0.2503], ["Br", "2b", 0.5, 0, 0.4773], ["Br", "4e", 0.5, 0.2404, 0.2501], ["Cl", "2b", 0.5, 0, 0.0329]], "relaxed_in": "r²SCAN+rVV10", "starting_structure": "a calculated one from the Open Quantum Materials Database"}, "values": {"r²SCAN_gap_without_the_coupling_eV": 1.54, "r²SCAN_gap_with_the_coupling_eV": 1.46, "valence_top_at": "zone-boundary point k = (0, 0, 1)", "conduction_bottom_at": "zone-boundary point k = (0, 0, 1)", "valence_split_off_energy_eV": 0.28, "valence_spin_splitting_meV": 0, "valence_spin_splitting_coefficient_α_eV_Å": 0.05, "conduction_spin_splitting_meV": 0, "conduction_spin_splitting_coefficient_α_eV_Å": "under 0.05"}, "ground_state": {"method": "r²SCAN+rVV10", "program": "dft", "energy_above_hull_meV_per_atom": 1, "magnetic_order": "none"}, "notes_on_the_results": {"notes": ["r²SCAN's gap with the coupling, 1.46 eV, is well under HSE06's with spin–orbit coupling, 2.62, which can make the spin splittings many times too large.", "Without the coupling, the valence edge at the zone-boundary point k = (0, 0, 1) has three levels within 269 meV. With it, the second pair of levels there lies 161 meV lower than the first, and the third 424 meV lower. That fits one threefold level which the crystal field has split, with a split-off energy of 275 meV, though the levels' orbitals weren't examined.", "Without the coupling, the conduction edge isn't a threefold level that lies clear of the other bands, so it gets no split-off energy.", "Spins at the valence edge: the band's two branches lie within 1 meV of each other. Near the zone-boundary point k = (0, 0, 1) they part by 2αk, with a linear coefficient α of 0.05 eV Å along [0 1 0] and next to nothing across it. The spins keep mostly to one axis, along [1 0 0]. Their component along it makes up 99% of their squared length, with each direction of k weighted by its splitting squared. Rashba's pattern makes up 40% of the spins' squared length, with the same weights.", "Spins at the conduction edge: the band's two branches lie within 1 meV of each other. Near the zone-boundary point k = (0, 0, 1) they have no splitting that is linear in k, or one with a coefficient under 0.05 eV Å."]}, "run_times": {"this_property": ["r²SCAN single point, 2 runs (7 atoms): 7 s (45 k-points) and 13 s (168 k-points) on 4 vCPUs (AMD EPYC).", "r²SCAN single point with band energies, 2 runs (7 atoms, 45 k-points): 9 s (bands at 10 k-points) and 15 s (bands at 59 k-points) on 4 vCPUs (AMD EPYC).", "r²SCAN+SOC single point with band energies (7 atoms, 45 k-points, with a search for the band edges over many further k-points): 20 s on 16 vCPUs (AMD EPYC).", "Together these used 8.3 vCPU-minutes."]}}